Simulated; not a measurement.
{"formula": "PdRuO4", "space_group": "P2_1/c", "property": "a calculation that gave no result", "of": {"calculation": "magnetocrystalline anisotropy", "settings": {"functional": "r2SCAN", "self-consistent": false}}, "method": {"name": "magnetocrystalline anisotropy, for the crystal as relaxed in r²SCAN", "program": "dft"}, "notes": ["The remaining notes are on the crystal's structure and ground state.", "r²SCAN can choose the wrong magnetic order, or give one to a crystal that really has none."], "caution": "The crystal's structure or ground state is in some doubt; see the notes after the results.", "structure": {"cell": {"a": 5.431, "b": 4.595, "c": 5.448, "beta": 110.72}, "sites": [["Pd", "2a", 0, 0, 0], ["Ru", "2d", 0.5, 0, 0.5], ["O", "4e", 0.1487, 0.1684, 0.3598], ["O", "4e", 0.3589, 0.6865, 0.652]], "relaxed_in": "r²SCAN", "starting_structure": "a calculated one from the Alexandria database"}, "ground_state": {"method": "r²SCAN", "program": "dft", "energy_above_hull_meV_per_atom": 0, "magnetic_order": "antiferromagnetic"}, "notes_on_the_results": {"notes": ["The anisotropy is not settled, since second variation couldn't be solved, and self-consistent runs alone aren't made for an order of so low a symmetry. The finest k-mesh has 64 points, with a smearing of 0.05 eV.", "The remaining notes are on the crystal's structure and ground state.", "Without a U, the gap in r²SCAN of a compound with moments on an open d shell can be several times too narrow.", "The ground state leaves out spin–orbit coupling, which is strong on Ru, and can change or remove the moments, and with them the order and any gap."]}, "run_times": {"this_calculation": ["r²SCAN single point with force-theorem magnetic anisotropy, stopped by an error (24 atoms, 64 k-points, spin-polarised): 40 s on 16 vCPUs (AMD EPYC).", "r²SCAN single point (24 atoms, 64 k-points, spin-polarised): 17 s on 16 vCPUs (AMD EPYC).", "pymatgen, Ewald sums of magnetic dipoles: 1 s on 4 vCPUs (AMD EPYC).", "Together these used 15 vCPU-minutes."]}}